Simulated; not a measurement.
{"formula": "Na2LiVCl6", "space_group": "R3", "property": "magnetic ordering temperature, exchange couplings and magnons", "method": {"name": "r²SCAN+U (U = 1 eV on V) fit to collinear orders' energies, with a classical Monte Carlo", "program": "The DFT code and UppASD 6.0.2", "known_error": "On oxides and fluorides with a U it was mostly too low, and came within a quarter of the measured ordering temperature for 7 of 9 in our first test but only 1 of 11 in a second, where it gave 0.1 to 2 times the measured one, and it was far too high for a ferromagnetic iodide."}, "notes": ["These values belong to the calculated collinear order, which may well not be the real one, and another order would have others.", "The couplings are from the energies of collinear orders, with the relaxed crystal held. 10 runs were made, in cells of up to 40 atoms. The k-meshes have 12 to 25 points.", "The Curie–Weiss temperature is much rougher than an ordering temperature, and can have the wrong sign where couplings compete.", "A coupling's neighbours are the number of such pairs that an atom of its first site has, on average.", "With the same couplings, quantum spins S would have mean-field and Curie–Weiss temperatures (S + 1)/S times as large as these classical ones.", "With a U the couplings and magnons may still be too strong. Classical spins order too low, which can hide that in the temperature.", "The remaining notes are on the crystal's structure and ground state.", "In our tests on five chlorides and bromides, the gap in r²SCAN with a U was up to 1.5 eV too narrow.", "r²SCAN+U can choose the wrong magnetic order, or give one to a crystal that really has none."], "caution": "The crystal's structure or ground state is in some doubt; see the notes after the results.", "structure": {"cell": {"a": 6.664, "c": 17.198}, "sites": [["Na", "3a", 0, 0, 0], ["Na", "3a", 0, 0, 0.4911], ["Li", "3a", 0, 0, 0.2124], ["V", "3a", 0, 0, 0.6993], ["Cl", "9b", 0.0122, 0.398, 0.4428], ["Cl", "9b", 0.0657, 0.7103, 0.2817]], "relaxed_in": "r²SCAN+U (U = 1 eV on V)", "starting_structure": "a calculated one from the Alexandria database"}, "values": {"curie_temperature_K": 2.6, "mean_field_temperature_K": 3.5, "curie_weiss_temperature_K": 3.5, "model_keeps_the_order": true, "magnon_bandwidth_meV": 1.4, "spin_wave_stiffness_meV_Å2": 6.3, "exchange_stiffness_pJ_per_m": 0.02, "mean_spins_with_what_they_induce_μB": {"V": 2.0}, "chief_couplings": [{"pair": "V–V", "distance_Å": 6.66, "neighbours": 6, "J_meV": 0.03}, {"pair": "V–V", "distance_Å": 6.9, "neighbours": 6, "J_meV": 0.12}]}, "ground_state": {"method": "r²SCAN+U", "program": "dft", "energy_above_hull_meV_per_atom": 21, "magnetic_order": "ferromagnetic", "kind_of_order_is_decided_in_this_method": false}, "notes_on_the_results": {"notes": ["They are fitted to E = −Σ J e·e over pairs of unit vectors, so a positive J favours parallel spins. There are 2 couplings, out to 6.9 Å, which take in those of longer bonds. The fit misses the energies by 0.00 meV per spin, where those energies span 0.72 meV per spin.", "All of one atom's couplings add up to: V +0.89 meV.", "In the model this order is stable against every small turn, so no spiral, canting or other order lies lower.", "The magnons are from linear spin-wave theory without anisotropy. Their stiffness is the geometric mean of three principal values that run from 4.5 to 12 meV Å².", "The remaining notes are on the crystal's structure and ground state.", "The magnetic order is undecided, since the lowest states are too close to rank with confidence.", "The gap depends on the order: in r²SCAN+U and on the same k-points, another state, with opposed spins and no net moment, has a gap that is 0.11 eV wider."]}, "run_times": {"this_property": ["r²SCAN+U single point, 8 runs (spin-polarised): from 7 s (20 atoms, 24 k-points) to 45 s (40 atoms, 12 k-points) on 16 vCPUs, summing to 3.1 min.", "r²SCAN+U single point, 2 runs (20 atoms, 25 k-points, spin-polarised): 19 to 26 s each on 4 vCPUs (Intel Xeon).", "UppASD, classical Heisenberg Monte Carlo temperature scan with the model's ground state and spin waves (1 spin and 6 couplings per cell, supercells of some thousands of spins): 28 s on 16 vCPUs (AMD EPYC).", "Together these used 60 vCPU-minutes."]}}